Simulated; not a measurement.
{"formula": "BaIrAsF", "space_group": "P4/nmm", "property": "Mössbauer parameters", "of": {"nucleus": "193Ir"}, "method": {"name": "r²SCAN", "program": "dft", "known_error": "These runs use's own PAW data, which differ from the ground state's."}, "notes": ["Spin–orbit coupling is left out, which can move the gradients at and beside Ir. In our tests it moved some heavy elements' by next to nothing, and Bi's in Bi₂Se₃ by over half."], "caution": "Some of these results are doubtful; see the notes after them.", "structure": {"origin_choice": 2, "cell": {"a": 4.128, "c": 9.553}, "sites": [["Ba", "2c", 0.25, 0.25, 0.3315], ["Ir", "2a", 0.75, 0.25, 0], ["As", "2c", 0.25, 0.25, 0.8572], ["F", "2b", 0.75, 0.25, 0.5]], "relaxed_in": "r²SCAN", "starting_structure": "a calculated one from the Alexandria database"}, "values": {"sites": {"Ir": {"isomer_shift_mm_per_s": -0.94, "quadrupole_splitting_mm_per_s": -0.07}}}, "ground_state": {"method": "r²SCAN", "program": "dft", "energy_above_hull_meV_per_atom": 0, "magnetic_order": "none"}, "notes_on_the_results": {"notes": ["The parameters are for atoms at rest. Velocities are for the γ ray of 73 keV. The splitting has the sign of eQVzz, for the ground level's tabulated quadrupole moment Q of +751 mb (Stone, IAEA, INDC(NDS)-0833, 2021).", "At Ir, a coarser mesh of k-points changes the quadrupole splitting by 0.03 mm/s.", "So its gradient, in 10²¹ V/m², isn't given as a value: Vzz = −0.45 along c and η = 0.", "By Löwdin's projections in the DFT code, Ir's d orbitals hold 8.07 electrons, and dxy + dx²−y² − (dxz + dyz)/2 − dz² is −0.18, with z along the axis of Vzz. These counts move charge from anions to cations, so they compare only between sites with like neighbours, and to about 0.03 electron. A positive imbalance makes Vzz more positive, but uneven p orbitals, which aren't counted, often outweigh it.", "The isomer shift is against Ir metal, from the density at the nucleus by a straight line that is fitted to the measured shifts of 7 sites. So few sites make the known error itself unsure, and five of them are complex ions, which we calculated in salts of our own choice."]}, "run_times": {"this_property": ["r²SCAN single point with electric field gradients (8 atoms, 2,352 k-points): 84 s on 4 vCPUs (Intel Xeon).", "r²SCAN single point with electric field gradients on a coarser k-mesh as a check (8 atoms, 1,152 k-points): 42 s on 4 vCPUs (Intel Xeon).", "r²SCAN single point (8 atoms, 576 k-points): 19 s on 4 vCPUs (AMD EPYC).", "Together these used 9.7 vCPU-minutes."]}}